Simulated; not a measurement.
{"formula": "CsCmTe4", "space_group": "P4/nbm", "property": "electric field gradients and quadrupole couplings", "method": {"name": "r²SCAN+rVV10", "program": "dft", "known_error": "In our tests on 74 crystals, none a known magnet or with a U, 83 quadrupole couplings lay typically 10% from the measured ones, but small ones can be far off, and in four salts with nearly degenerate d orbitals Fe's Mössbauer splittings were mostly 1.6 to 3 times too large."}, "notes": ["The gradients are for atoms at rest. Vzz is the tensor's principal value of largest size. A coupling is the size of eQVzz/h, for the isotope's tabulated quadrupole moment Q (Stone, IAEA, INDC(NDS)-0833, 2021).", "Spin–orbit coupling is left out, which can move the gradients at and beside Cm and Te. In our tests it moved some heavy elements' by next to nothing, and Bi's in Bi₂Se₃ by over half.", "The gradients are those of the magnetic state, whose order, uneven filling of the orbitals or slight distortion can give a site a gradient or an asymmetry that the structure's symmetry forbids. Where it makes a site's atoms differ, the largest is given. An NQR line leaves out the hyperfine field of that order, which would split it.", "The remaining notes are on the crystal's structure and ground state.", "Nearly all the compounds of Cm from which the hull is built are copies of like elements' compounds, so a missing competing phase is likelier than usual.", "Without spin–orbit coupling, a narrow gap in r²SCAN+rVV10 of a compound of Sb, Te, Hg or Tl can be too wide as well as too narrow.", "r²SCAN+rVV10 can choose the wrong magnetic order, or give one to a crystal that really has none."], "caution": "The crystal's structure or ground state is in some doubt; see the notes after the results.", "values": {"sites": {"Cs": {"Vzz_1e21_V_per_m2": -5.79, "asymmetry": 0.0, "Vzz_axis": "along c", "isotope": "133Cs", "quadrupole_coupling_size_MHz": 0.48, "highest_NQR_line_MHz": 0.103}, "Cm": {"Vzz_1e21_V_per_m2": null}, "Te": {"Vzz_1e21_V_per_m2": 72.2, "asymmetry": 0.19}}}, "structure": {"origin_choice": 2, "cell": {"a": 6.906, "c": 9.439}, "sites": [["Cs", "2a", 0.25, 0.25, 0], ["Cm", "2b", 0.25, 0.25, 0.5], ["Te", "8m", 0.1067, 0.8933, 0.3035]], "relaxed_in": "r²SCAN+rVV10", "starting_structure": "a guess, made by putting other elements into another crystal's structure, with its cell estimated from like compounds, by learned potentials and a fit to DFT's volumes"}, "ground_state": {"method": "r²SCAN+rVV10", "program": "dft", "energy_above_hull_meV_per_atom": 0, "magnetic_order": "antiferromagnetic"}, "notes_on_the_results": {"notes": ["In 10²¹ V/m², Vzz comes out as +6.48 (asymmetry 0.01) at Cm. That isn't given as a value, since the f shell may be partly filled, and this calculation can't be relied on for which of its orbitals are filled.", "The remaining notes are on the crystal's structure and ground state.", "The ground state's band edges weren't searched for again with spin–orbit coupling, so its gap with that may be too wide."]}, "run_times": {"this_property": ["r²SCAN+rVV10 single point with electric field gradients (24 atoms, 48 k-points, spin-polarised): 90 s on 16 vCPUs (Intel Xeon)."]}}